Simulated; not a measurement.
{"formula": "Mg2Al2Po5", "space_group": "P-3m1", "property": "relaxed structure and formation energy", "method": {"name": "r²SCAN+rVV10", "program": "our DFT code", "known_error": "On layered crystals in our tests, it missed measured formation enthalpies by 0.08 eV per atom and volumes by 1.9% on average."}, "notes": ["A learned potential took the relaxation's first steps, and DFT finished it. No distortion of lower symmetry was looked for, except any that an order of spins or orbitals brings, so the crystal may be unstable against one.", "The hull is built from a list of measured and predicted phases of these elements, in the same method. Most of those were relaxed by a learned potential and then loosely by DFT, which in a few left the potential's cell as it was.", "Without spin–orbit coupling, which lowers free atoms of Tl, Pb, Bi and Po, the cohesive energy is too high.", "The density takes Po's mass number as 209.", "A label such as Po1 counts that element's sites, in the structure's order.", "Our list of phases has no other structure of this formula, so none was compared.", "Nearly all the compounds of Po from which the hull is built are copies of like elements' compounds, so a missing competing phase is likelier than usual.", "Polonium has no stable isotope, so this crystal is radioactive.", "Without spin–orbit coupling, the gap in r²SCAN+rVV10 of a compound of Pb, Bi or Po can be far wider than the real one, as it is in PbTe and Bi₂Te₃.", "With spin–orbit coupling a gap in r²SCAN+rVV10 is usually too narrow, so it needn't be nearer the real one than the gap without."], "caution": "Some of these results are doubtful; see the notes after them.", "structure": {"cell": {"a": 4.353, "c": 17.894}, "sites": [["Mg", "2d", "1/3", "2/3", 0.0998], ["Al", "2d", "1/3", "2/3", 0.6684], ["Po", "1a", 0, 0, 0], ["Po", "2d", "1/3", "2/3", 0.4019], ["Po", "2d", "1/3", "2/3", 0.8146]], "relaxed_in": "r²SCAN+rVV10", "before_relaxation": {"source": "a calculated one, made by putting other elements into a structure from the Materials Project or the Crystallography Open Database, with its cell estimated from like compounds, by learned potentials and a fit to DFT's volumes", "space_group": "P-3m1", "cell": {"a": 4.395, "c": 18.295}, "sites": [["Mg", "2d", "1/3", "2/3", 0.1], ["Al", "2d", "1/3", "2/3", 0.6719], ["Po", "1a", 0, 0, 0], ["Po", "2d", "1/3", "2/3", 0.3929], ["Po", "2d", "1/3", "2/3", 0.8167]]}}, "values": {"formation_energy_eV_per_atom": -0.446, "energy_above_hull_meV_per_atom": 42, "cohesive_energy_eV_per_atom": 3.04, "band_gap_eV": 0.11, "gap_is_direct": false, "least_direct_gap_eV": 0.13, "density_g_per_cm3": 6.49, "volume_Å3_per_atom": 32.63, "magnetic_order": "none", "formation_energy_with_spin_orbit_eV_per_atom": -0.34, "band_gap_with_spin_orbit_eV": 0.0, "states_at_fermi_level_with_spin_orbit_per_eV_per_atom": 0.005, "dimensions_of_bonding": 2, "is_polar": false, "nearest_neighbours_Å": {"Al–Po": 2.62, "Mg–Po": 2.94}, "neighbours": {"Mg": "6 Po (3 at 2.94 and 3 at 3.08 Å) [octahedron, angles 87 to 95°]", "Al": "4 Po (1 at 2.62 and 3 at 2.81 Å) [tetrahedron, angles 101 to 117°]", "Po1": "6 Mg at 3.08 Å [octahedron]", "Po2": "3 Al at 2.81 Å", "Po3": "1 Al at 2.62 Å and 3 Mg at 2.94 Å"}, "lowest_mixture_of_other_formulas": [{"formula": "MgAl2Po4", "space_group": "I-4", "share_of_atoms": 0.778, "formation_energy_eV_per_atom": -0.418, "structure_is_by_analogy": true}, {"formula": "MgPo", "space_group": "P6_3mc", "share_of_atoms": 0.222, "formation_energy_eV_per_atom": -0.733, "structure_is_by_analogy": true}], "energy_above_that_mixture_meV_per_atom": 42}, "notes_on_the_results": {"notes": ["The values with spin–orbit coupling rest on a further run, with no atom moved. All the others leave it out. In our tests on six compounds, our DFT code and VASP differed by 0.01 eV per atom on average in the coupling's effect on the formation energy. The states at the Fermi level that it has with the coupling are averaged over about 0.1 eV, and the mesh of k-points doesn't resolve so few.", "With a gap as narrow as this crystal's, r²SCAN+rVV10 can put the wrong valley lowest, as it does in Ge.", "The strongest bonds, judged by their lengths, form layers, and the shortest contact between those is Po–Po at 4.32 Å.", "The formation energy is relative to hcp Mg, fcc Al and simple cubic Po.", "The relaxed crystal is itself among the listed phases, one built by analogy with a form of Mg₂Al₂Se₅.", "No moments survive from a start with parallel spins.", "The band gap is indirect, from a point near k = (0.1, 0, 0.17) to Γ. At their nearest, the two edges' k-points lie 0.17 Å⁻¹ apart. The least direct gap lies at Γ. Here k is in the reciprocal axes of the conventional cell.", "With spin–orbit coupling any gap is at most 0.02 eV."]}, "run_times": {"relaxation_and_ground_state": ["Our DFT code, r²SCAN+rVV10 single point, 4 runs (9 atoms): from 8 s (72 k-points, light settings) to 19 s (36 k-points, spin-polarised) on 4 vCPUs (Intel Xeon), summing to 60 s.", "Our DFT code, r²SCAN+rVV10 relaxation, 2 runs (9 atoms): 2.3 min (225 k-points, 4 steps) and 6.5 min (162 k-points, 17 steps) on 4 vCPUs (Intel Xeon).", "Our DFT code, r²SCAN+rVV10 single point with band energies, 3 runs (9 atoms, 98 k-points): from 9 s (bands at 3 k-points) to 23 s (bands at 72 k-points) on 4 vCPUs, summing to 54 s.", "Our DFT code, r²SCAN+rVV10+SOC single point with band energies (9 atoms, 72 k-points, bands at 10 k-points): 2.3 min on 4 vCPUs (Intel Xeon 6975P-C).", "Our DFT code, r²SCAN+rVV10+SOC single point with density of states (9 atoms, 98 k-points, 784-point k-mesh for the density of states): 2.5 min on 16 vCPUs (AMD EPYC).", "Together these used 92 vCPU-minutes."]}}